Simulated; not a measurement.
{"formula": "Mn4Co8Al3Ge", "space_group": "R-3m", "property": "plasma frequency and Fermi velocity", "method": {"name": "r²SCAN", "program": "The DFT code and BoltzTraP2 26.3.1", "known_error": "In our tests on 28 metals, its plasma frequencies missed the measured ones by 13% in the median and were mostly too high, most of all in the magnets Fe and FeSn, at 1.7 and 2.6 times the measured."}, "notes": ["BoltzTraP2 interpolated the bands from 765 irreducible k-points. The sums over the Fermi surface are at 300 K, without spin–orbit coupling. The plasma frequency is Drude's, unscreened. All electrons are taken to have one mean free path λ, which isn't calculated. Correlations that make electrons heavier are left out.", "These are the figures of the magnetic order that is given, and can change much with that order.", "The remaining notes are on the crystal's structure and ground state.", "r²SCAN puts the magnetic metals Cr, Fe and Co too low in energy beside many of their compounds, so one that has been made can seem unstable, most of all where that element is among its competing phases.", "r²SCAN can give a metal moments that are too large, or that the real one lacks, and can choose the wrong order."], "caution": "The crystal's structure or ground state is in some doubt; see the notes after the results.", "values": {"plasma_frequency_eV": 2.23, "rms_fermi_velocity_1e5_m_per_s": 2.23, "resistivity_times_mean_free_path_1e-16_ohm_m2": 25.4, "lowest_plasma_frequency_eV": 2.2, "highest_plasma_frequency_eV": 2.25, "resistivity_times_mean_free_path_along_best_axis_1e-16_ohm_m2": 24.8, "resistivity_times_mean_free_path_along_worst_axis_1e-16_ohm_m2": 26.6, "spin_polarisation_of_current_percent": 69}, "structure": {"cell": {"a": 4.007, "c": 39.257}, "sites": [["Mn", "6c", 0, 0, 0.1242], ["Mn", "6c", 0, 0, 0.375], ["Co", "6c", 0, 0, 0.0625], ["Co", "6c", 0, 0, 0.1871], ["Co", "6c", 0, 0, 0.3125], ["Co", "6c", 0, 0, 0.438], ["Al", "3a", 0, 0, 0], ["Al", "6c", 0, 0, 0.2502], ["Ge", "3b", 0, 0, 0.5]], "relaxed_in": "r²SCAN", "starting_structure": "a guess, made by putting other elements into another crystal's structure, and relaxing or resizing it with learned potentials"}, "ground_state": {"method": "r²SCAN", "program": "dft", "energy_above_hull_meV_per_atom": 3, "magnetic_order": "ferromagnetic", "kind_of_order_is_decided_in_this_method": false}, "notes_on_the_results": {"notes": ["The plasma frequency is 2.25 eV in the ab plane and 2.20 along c, with a root mean square of 2.23.", "The resistivity times λ is 24.8 × 10⁻¹⁶ Ω m² in the ab plane and 26.6 along c, with a harmonic mean of 25.4.", "The mean plasma frequency is 2.05 eV for the majority spin and 0.87 eV for the minority spin, which add in squares. In these sums the two spins have 0.35 and 0.08 states per eV and atom, with root-mean-square velocities of 2.28 and 2.02 × 10⁵ m/s. With one relaxation time, the current's spin polarisation is 69%, in favour of the majority spin.", "The remaining notes are on the crystal's structure and ground state.", "The magnetic order is undecided, since the lowest states are too close to rank with confidence."]}, "run_times": {"this_property": ["r²SCAN single point with band energies, 13 runs (16 atoms, 1,352 k-points, spin-polarised): from 41 s (bands at 49 k-points) to 93 s (bands at 255 k-points) on 16 vCPUs (AMD EPYC), summing to 13 min.", "BoltzTraP2, band interpolation and Boltzmann transport, 4 runs (16 atoms): from 9 s (21 bands, 49 irreducible k-points) to 16 s (22 bands, 765 irreducible k-points) on 4 vCPUs (AMD EPYC), summing to 44 s.", "Together these used 3.6 vCPU-hours."]}}